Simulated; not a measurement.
{"formula": "La2O(CN2)2", "space_group": "C2/c", "property": "Seebeck coefficient against doping and temperature", "of": {"carriers": "electrons"}, "method": {"name": "Boltzmann equation at a constant relaxation time, on r²SCAN's bands with spin–orbit coupling", "program": "The DFT code and BoltzTraP2 26.3.1"}, "notes": ["BoltzTraP2 interpolated the bands from 290 k-points that symmetry leaves distinct, and misses further points near the edges by about 2 meV.", "Each mass is that of one parabolic band with as many electrons and the same conductivity or Seebeck coefficient.", "The values without an axis are for grains of all orientations side by side. In so low a symmetry the axes are the conductivity's principal ones, which are found anew at each doping and temperature.", "While one sign of carrier conducts, the coefficient depends on how the relaxation time changes with energy, and not on its length. The second set of values has scattering in proportion to the density of states, which in doped crystals missed measurements by more, nearly always falling short, and sometimes had the wrong sign.", "The highest power factor is sought among the dopings of 10¹⁷ to 10²¹ per cm³ that give the coefficient the carriers' own sign, and leave the Fermi level within 0.5 eV of the gap.", "Doping only moves the Fermi level in the static crystal's bands, which is crude at 10²¹ per cm³. Phonon drag and polarons are left out, and whether the crystal can be so doped or so heated isn't calculated.", "The remaining notes are on the crystal's structure and ground state.", "The gap in r²SCAN is typically 20 to 30% too narrow, by our tests."], "caution": "Some of these results are doubtful; see the notes after them.", "structure": {"cell": {"a": 13.54, "b": 6.262, "c": 6.108, "beta": 104.76}, "sites": [["La", "8f", 0.1006, 0.2146, 0.0754], ["C", "8f", 0.1526, 0.2736, 0.6116], ["O", "4e", 0, 0.9741, 0.25], ["N", "8f", 0.0922, 0.3823, 0.4705], ["N", "8f", 0.2084, 0.1582, 0.7523]], "relaxed_in": "r²SCAN", "starting_structure": "a measured one from the Crystallography Open Database"}, "values": {"net_doping_per_cm3": [1e+18, 1e+19, 1e+20, 1e+21], "seebeck_coefficient_microvolt_per_K": {"300 K": [-620, -423, -233, -85], "600 K": [-716, -517, -321, -139], "900 K": [-760, -561, -364, -170]}, "seebeck_coefficient_with_scattering_by_density_of_states_microvolt_per_K": {"300 K": [-552, -355, -168, -23], "600 K": [-648, -450, -254, -81], "900 K": [-704, -506, -309, -123]}, "seebeck_coefficient_by_axis_microvolt_per_K": {"best conducting": {"300 K": [-622, -425, -235, -82], "600 K": [-713, -515, -319, -134], "900 K": [-757, -558, -361, -167]}, "second": {"300 K": [-624, -426, -236, -90], "600 K": [-720, -522, -326, -143], "900 K": [-763, -564, -366, -172]}, "third": {"300 K": [-606, -409, -218, -83], "600 K": [-711, -513, -318, -144], "900 K": [-762, -563, -366, -176]}}, "conductivity_over_relaxation_time_1e18_per_ohm_m_s": {"300 K": [0.017, 0.17, 1.6, 13], "600 K": [0.013, 0.13, 1.2, 10], "900 K": [0.0094, 0.094, 0.93, 8.0]}, "conductivity_over_relaxation_time_by_axis_1e18_per_ohm_m_s": {"best conducting": {"300 K": [0.026, 0.26, 2.5, 20], "600 K": [0.019, 0.19, 1.9, 15], "900 K": [0.014, 0.14, 1.4, 12]}, "second": {"300 K": [0.018, 0.18, 1.7, 14], "600 K": [0.014, 0.14, 1.3, 11], "900 K": [0.01, 0.1, 1.0, 8.9]}, "third": {"300 K": [0.0078, 0.078, 0.74, 4.9], "600 K": [0.0053, 0.053, 0.51, 4.1], "900 K": [0.0039, 0.039, 0.39, 3.4]}}, "fermi_level_above_the_conduction_band_bottom_eV": {"300 K": [-0.12, -0.06, 0.0, 0.11], "600 K": [-0.31, -0.19, -0.07, 0.08], "900 K": [-0.52, -0.35, -0.17, 0.03]}, "conductivity_mass_in_electron_masses": {"300 K": [1.7, 1.7, 1.7, 2.2], "600 K": [2.2, 2.2, 2.3, 2.8], "900 K": [3.0, 3.0, 3.0, 3.5]}, "seebeck_mass_in_electron_masses": {"300 K": [2.7, 2.7, 2.7, 3.0], "600 K": [2.8, 2.8, 2.8, 2.7], "900 K": [2.6, 2.6, 2.6, 2.5]}, "highest_power_factor_over_relaxation_time_1e10_W_per_m_K2_s": {"300 K": 11, "600 K": 21, "900 K": 24}, "doping_at_that_power_factor_per_cm3": {"300 K": 4e+20, "600 K": 6e+20, "900 K": 8e+20}, "seebeck_coefficient_at_that_power_factor_microvolt_per_K": {"300 K": -140, "600 K": -173, "900 K": -189}, "gap_of_these_bands_eV": 3.69}, "ground_state": {"method": "r²SCAN", "program": "dft", "energy_above_hull_meV_per_atom": 0, "magnetic_order": "none"}, "notes_on_the_results": {"notes": ["The bands have a gap of 3.69 eV, against a gap of 3.70 eV without spin–orbit coupling. r²SCAN puts empty f bands too low and filled ones too high, so these results would be unreliable if the narrow f bands of La lay near a band edge, which this calculation doesn't tell.", "Within 0.3 eV of their bottom, the conduction bands have minima at a point near k = (0.25, 0, −0.33) (2 valleys). Here k is in the reciprocal axes of the conventional cell. Valleys with a barrier of under 15 meV between them count as one."], "on_the_method": {"known_error": "In our only tests with gaps over 1 eV in r²SCAN, on three oxides and TiCoSb, whose gaps reach 2.2 eV, it fell short of all 14 measured coefficients, typically by a third."}}, "run_times": {"this_property": ["r²SCAN+SOC single point with band energies, 3 runs (18 atoms, 48 k-points): from 25 s (bands at 46 k-points) to 66 s (bands at 218 k-points) on 16 vCPUs (AMD EPYC), summing to 2.0 min.", "BoltzTraP2, band interpolation and Boltzmann transport (18 atoms, 26 bands, 290 irreducible k-points): 8 s on 4 vCPUs (Intel Xeon).", "BoltzTraP2, band interpolation and search for valleys (18 atoms, 26 bands, 290 irreducible k-points): 2 s on 4 vCPUs (Intel Xeon).", "Together these used 32 vCPU-minutes."]}}